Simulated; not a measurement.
{"formula": "CeIrIn5", "space_group": "P4/mmm", "property": "orbital make-up of the electronic states", "method": {"name": "r²SCAN, with Löwdin's projections of the states", "program": "our DFT code", "known_error": "In our tests on 61 crystals, our DFT code and VASP agreed within 0.05 eV on a centre and 1 point on a share nine times in ten, but another choice of orbitals often changes a share by 10 to 60% of itself, and typically moves a centre by 0.1 eV, or by 0.3 for an early metal's d and 0.7 for a metal's p."}, "notes": ["Our DFT code projects the states on free atoms' orbitals, made orthogonal by Löwdin's method, and our own script averages over energy, so counts and shares are approximate.", "A shell's centre is the mean energy of the middle 80% of its filled states, over all its element's atoms, and its marks are the means around their 10% and 90% points. Its count includes its share of the bonds, so a formally empty shell has one too.", "Energies are from the Fermi level, and states are counted down to −12 eV, or −17 for Ce 5d, In 5s and In 5p. A shell may have gaps between its marks, so its centre is a mean and needn't be a level. Weight in a distant band can pull a mark far out, and the centre too.", "Densities of states are of both spins, and are converged to about 5%, except beside narrow peaks and in dips. Those at the Fermi level are averaged over about 0.1 eV, so beside a steep edge they take in its tail.", "The rest of the states lies in shells that aren't named, such as most elements' outer s, or in no orbital, as between the atoms. Most metals' empty p shells aren't projected on, so their neighbours' counts and shares take in part of that weight.", "The d shell of Ce is wide enough to take in part of the neighbours' states, so its weight in the filled states and at the Fermi level can be too high.", "These states are calculated without spin–orbit coupling, which would split Ce 4f, In 5p and Ir 5d.", "The remaining notes are on the crystal's structure and ground state.", "r²SCAN leaves the 4f electron of trivalent Ce at the Fermi level, which can make an insulator a metal. A partly filled 4f shell has several states in r²SCAN, and a calculation can end in one that is up to 0.1 eV per atom above the lowest.", "r²SCAN can give a metal moments that are too large, or that the real one lacks, and can choose the wrong order."], "values": {"filled_shells": {"Ce 5d": {"electrons_per_atom": 2.6, "centre_eV": -2.48, "lower_mark_eV": -6.2, "upper_mark_eV": -0.6}, "Ce 4f": {"electrons_per_atom": 1.1, "centre_eV": -0.53, "lower_mark_eV": -1.4, "upper_mark_eV": -0.2}, "Ir 5d": {"electrons_per_atom": 8.1, "centre_eV": -2.62, "lower_mark_eV": -4.4, "upper_mark_eV": -1.2}, "In 5s": {"electrons_per_atom": 1.1, "centre_eV": -5.74, "lower_mark_eV": -8.4, "upper_mark_eV": -2.5}, "In 5p": {"electrons_per_atom": 1.9, "centre_eV": -3.19, "lower_mark_eV": -7.2, "upper_mark_eV": -0.8}}, "states_at_the_fermi_level_per_eV_per_atom": 0.5, "mean_states_per_eV_per_atom_in_ranges_from_the_fermi_level": {"−1.5 to 0 eV": 0.57, "−0.3 to 0 eV": 0.37, "0 to 0.3 eV": 0.78, "0 to 1.5 eV": 1.31}, "shares_at_the_fermi_level_percent": {"Ce 4f": 35, "In 5p": 33, "Ce 5d": 12, "Ir 5d": 10, "In 5s": 7, "the rest": 3}, "states_at_the_fermi_level_per_eV_per_atom_of_its_element": {"Ce 5d": 0.41, "Ce 4f": 1.23, "Ir 5d": 0.35, "In 5s": 0.051, "In 5p": 0.23}}, "structure": {"cell": {"a": 4.698, "c": 7.506}, "sites": [["Ce", "1a", 0, 0, 0], ["Ir", "1b", 0, 0, 0.5], ["In", "1c", 0.5, 0.5, 0], ["In", "4i", 0, 0.5, 0.3042]], "relaxed_in": "r²SCAN", "starting_structure": "a calculated one from the Materials Project"}, "ground_state": {"method": "r²SCAN", "program": "our DFT code", "energy_above_hull_meV_per_atom": 0, "magnetic_order": "antiferromagnetic"}, "notes_on_the_results": {"notes": ["Within 1.5 eV of the Fermi level the density of states, per eV and atom and averaged over about 0.1 eV, is highest (2.56) at +1.40 eV. Within 1.5 eV of the Fermi level it is lowest (0.36) at −0.15 eV."]}, "run_times": {"this_property": ["Our DFT code, r²SCAN single point with density of states (14 atoms, 6×6×6 k-mesh, 11×11×11 k-mesh for the density of states, spin-polarised): 49 s on 16 vCPUs (AMD EPYC)."]}}